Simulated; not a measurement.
{"guest": "Rh", "face": "RuAl(100)", "about": "Rh in place of Al, from the face inwards. That bears on whether it gathers at the face of a growing film of RuAl, or is buried in it. The face was cut from the crystal with a = 2.99 Å, with Al outermost.", "method": "Plane-wave PAW DFT in VASP 6.6.1, with its usual datasets at 450 eV. rev-vdW-DF2 made the structures, from the proposals of the learned potential PET-MAD. RPBE, BEEF-vdW and r²SCAN+rVV10 are single points on those, with all lengths scaled to each one's own lattice. The face is an ideal one, in a small cell with no other defect, and energies are electronic unless they say otherwise. The slab is Al40Ru32, 11.8 Å thick with its lowest 24 atoms held, in a cell of 0.72 nm² by 25.5 Å. Its k-mesh is 3×3 for structures and 4×4 shifted for energies, which are extrapolated from a Gaussian smearing of 0.2 eV, and have a dipole correction. The slab's runs have no spin, and each state was tested for a magnet from one start in rev-vdW-DF2. Against rev-vdW-DF2's, lengths are +1.0% in RPBE, +0.6% in BEEF-vdW, -0.4% in r²SCAN+rVV10. The guest is counted from solid Rh, and the atom that it replaces from solid Al, which needn't be in equilibrium with this compound.", "search": "One Al atom was replaced in each of 3 of its planes. At each site, PET-MAD relaxed 32 starts up to 1.5 Å off the site, and DFT the lowest one or two that stayed within 2.4 Å of it and left the other atoms on theirs. Any structure in which whole planes of the film had slid was set aside, even if lower, since these values are for the unfaulted film. The guest may be lower between the atoms, on top of the face, or where a neighbour has filled the site, none of which is sought here, and nor is any barrier.", "known_errors": ["Our check against measurements, mostly quoted ones, had only lone atoms in pure metals, with no halogen and only two on a lattice site. It added the interstitials' zero-point energies. For the deepest H's energy against the enthalpy of solution in the bulk, in 14 cases (H), rev-vdW-DF2 was off by a mean 0.11 eV (24% of their mean size), and by 21% in the changes between them, which met our mark. The first figure is 42% in RPBE, 52% in BEEF-vdW and 23% in r²SCAN+rVV10. For the face's state against the deepest, beside the enthalpy of segregation, in 15 cases (C, S, Si and H), rev-vdW-DF2 was off by a mean 0.29 eV (23% of their mean size), and by 56% in the changes between them, which missed our mark. The first figure is 25% in RPBE, 25% in BEEF-vdW and 30% in r²SCAN+rVV10. Those on a lattice site were off by 0.70 eV (50%) and 0.75 eV (79%), against measurements that we had marked beforehand as weak.", "In random samples, the differences between a case's states and tops moved by a mean 0.01 eV (1% of their mean size) and at most 0.10 eV, in 174 cases, with two more k-points each way in rev-vdW-DF2. Lone atoms' formation energies then moved by a mean 0.01 eV (1% of their mean size) and at most 0.14 eV, in 171 cases. The Bader charges' grid wasn't tested.", "Our DFT code, a second code with its own datasets, differed on the energies between states and tops by a mean 0.02 eV (1% of their mean size) and at most 0.14 eV, in 122 cases, and in r²SCAN+rVV10 by a mean 0.02 eV (1% of their mean size) and at most 0.15 eV, in 122 cases. It didn't repeat the formation energies.", "On lattice sites, a larger slab moved those differences in rev-vdW-DF2 by a mean 0.11 eV (13% of their mean size) and at most 0.53 eV, in 18 cases, and the formation energies by a mean 0.09 eV (5% of their mean size) and at most 0.59 eV, in 20 cases.", "Between the atoms, a larger slab moved those differences in rev-vdW-DF2 by a mean 0.08 eV (4% of their mean size) and at most 0.37 eV, in 9 cases, and the formation energies by a mean 0.05 eV (4% of their mean size) and at most 0.20 eV, in 9 cases.", "With three times the starts, on the same potential, 1 of 119 states and 1 of 15 tops were new or over 0.05 eV lower."], "sites": [{"site_under_the_outermost_atoms_Å": 0.0, "the_guest_lies": "in the site", "formation_energy_eV": {"rev-vdW-DF2": 1.85, "RPBE": 1.7, "BEEF-vdW": 1.66, "r²SCAN+rVV10": 2.18, "range": "0.52 eV, 28% of their mean size", "signs": "agree"}, "energy_over_that_at_5.8_Å_eV": {"rev-vdW-DF2": -0.34, "RPBE": -0.44, "BEEF-vdW": -0.56, "r²SCAN+rVV10": -0.2, "range": "0.36 eV, 94% of their mean size", "signs": "agree"}, "in_rev-vdW-DF2": {"move_off_the_site_Å": 0.29, "height_over_the_clean_face's_outermost_atoms_Å": 0.29, "nearest_neighbours_Å": {"Ru": [2.65, 2.65, 2.65, 2.65], "Al": [2.87, 2.87, 2.87, 2.87, 3.14]}, "bader_charge_e": -0.54, "largest_move_of_a_film_atom_Å": 0.15, "it_and_its_neighbours_Å": "Rh 0.00 0.00 0.29; Ru 2.09 0.00 -1.33; Ru 0.00 -2.09 -1.33; Ru 0.00 2.09 -1.33; Ru -2.09 0.00 -1.33; Al 2.02 2.02 0.07; Al -2.02 2.02 0.07; Al 2.02 -2.02 0.07; Al -2.02 -2.02 0.07; Al 0.00 0.00 -2.84"}}, {"site_under_the_outermost_atoms_Å": 2.8, "the_guest_lies": "in the site", "formation_energy_eV": {"rev-vdW-DF2": 1.99, "RPBE": 1.95, "BEEF-vdW": 2.01, "r²SCAN+rVV10": 2.22, "range": "0.27 eV, 13% of their mean size", "signs": "agree"}, "energy_over_that_at_5.8_Å_eV": {"rev-vdW-DF2": -0.2, "RPBE": -0.19, "BEEF-vdW": -0.2, "r²SCAN+rVV10": -0.16, "range": "0.04 eV, 21% of their mean size", "signs": "agree"}, "in_rev-vdW-DF2": {"move_off_the_site_Å": 0.01, "height_over_the_clean_face's_outermost_atoms_Å": -2.81, "nearest_neighbours_Å": {"Ru": [2.6, 2.6, 2.6, 2.6, 2.65, 2.65, 2.65, 2.65], "Al": [2.79, 2.95, 2.98, 2.98, 2.98, 2.98]}, "bader_charge_e": -0.32, "largest_move_of_a_film_atom_Å": 0.04, "it_and_its_neighbours_Å": "Rh 0.00 0.00 -2.81; Ru -2.13 0.00 -4.30; Ru 0.00 -2.13 -4.30; Ru 2.13 0.00 -4.30; Ru 0.00 2.13 -4.30; Ru 0.00 -2.14 -1.23; Ru 2.14 0.00 -1.23; Ru 0.00 2.14 -1.23; Ru -2.14 0.00 -1.23; Al 0.00 0.00 -0.02; Al 0.00 0.00 -5.76; Al 2.10 -2.10 -2.80; Al -2.10 -2.10 -2.80; Al 2.10 2.11 -2.80; Al -2.10 2.11 -2.80"}}, {"site_under_the_outermost_atoms_Å": 5.8, "the_guest_lies": "in the site", "formation_energy_eV": {"rev-vdW-DF2": 2.19, "RPBE": 2.14, "BEEF-vdW": 2.22, "r²SCAN+rVV10": 2.38, "range": "0.24 eV, 11% of their mean size", "signs": "agree"}, "in_rev-vdW-DF2": {"move_off_the_site_Å": 0.02, "height_over_the_clean_face's_outermost_atoms_Å": -5.78, "nearest_neighbours_Å": {"Ru": [2.6, 2.6, 2.6, 2.6, 2.61, 2.61, 2.61, 2.61], "Al": [2.96, 2.99, 2.99, 2.99, 2.99, 3.0]}, "bader_charge_e": -0.25, "largest_move_of_a_film_atom_Å": 0.05, "it_and_its_neighbours_Å": "Rh 0.00 0.00 -5.78; Ru 2.12 0.00 -7.29; Ru 0.00 -2.12 -7.29; Ru 0.00 2.12 -7.29; Ru -2.12 0.00 -7.29; Ru -2.13 0.00 -4.27; Ru 0.00 2.13 -4.27; Ru 0.00 -2.13 -4.27; Ru 2.13 0.00 -4.27; Al 0.00 0.00 -2.82; Al -2.11 -2.11 -5.78; Al -2.11 2.11 -5.78; Al 2.11 -2.11 -5.78; Al 2.11 2.11 -5.78; Al 0.00 0.00 -8.78"}}], "run_times": ["rev-vdW-DF2 single points on a crystal at several volumes in VASP, 3 runs (1 to 2 atoms): 361 to 379 s each on 16 vCPUs (AMD EPYC).", "RPBE single points on a crystal at several volumes in VASP, 3 runs (1 to 2 atoms): 19 to 29 s each on 16 vCPUs (AMD EPYC, Intel Xeon).", "BEEF-vdW single points on a crystal at several volumes in VASP, 3 runs (1 to 2 atoms): 242 to 378 s each on 16 vCPUs (AMD EPYC, Intel Xeon).", "r²SCAN+rVV10 single points on a crystal at several volumes in VASP, 3 runs (1 to 2 atoms): 82 to 100 s each on 16 vCPUs (AMD EPYC).", "a search with the learned potential PET-MAD, 4 runs (72 atoms): 42 to 59 s each on 16 vCPUs (AMD EPYC).", "rev-vdW-DF2 relaxation of a slab in VASP, with the learned potential PET-MAD choosing the steps, 5 runs (72 atoms): 664 to 1,379 s each on 16 vCPUs (AMD EPYC, Intel Xeon).", "rev-vdW-DF2 single point on a slab in VASP, with Bader's charges by critic2, 4 runs (72 atoms): 640 to 906 s each on 16 vCPUs (AMD EPYC, Intel Xeon).", "RPBE, BEEF-vdW and r²SCAN+rVV10 single points on a slab in VASP, 4 runs (72 atoms): 2,560 to 3,446 s each on 16 vCPUs (AMD EPYC, Intel Xeon).", "rev-vdW-DF2 test for spin in VASP, 4 runs (72 atoms): 1,965 to 2,570 s each on 16 vCPUs (AMD EPYC)."]}